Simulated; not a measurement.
{"formula": "Ag6TeO6", "space_group": "R-3", "property": "band gap under pressure", "method": {"name": "r²SCAN, from cells of slightly less and more volume with the shape and atoms relaxed, at 0 K", "program": "dft", "known_error": "In our tests of r²SCAN on nine mostly stiff crystals without moments, the gap's dE/d ln V was on average 1.0 eV from the measured one and its dE/dP 7 meV per GPa, though a soft crystal's error per GPa can be many times that."}, "notes": ["The slopes leave out spin–orbit coupling, which can change them.", "The remaining notes are on the crystal's structure and ground state.", "r²SCAN puts Cu's and Ag's filled d levels too high, so such a compound's gap is typically 0.8 to 1.5 eV too narrow, and can close."], "caution": "The crystal's structure or ground state is in some doubt; see the notes after the results.", "structure": {"cell": {"a": 10.262, "c": 6.113}, "sites": [["Ag", "18f", 0.0878, 0.277, 0.6272], ["Te", "3a", 0, 0, 0], ["O", "18f", 0.0869, 0.1768, 0.1897]], "relaxed_in": "r²SCAN", "starting_structure": "a guess, made by putting other elements into another crystal's structure, and relaxing or resizing it with learned potentials"}, "values": {"gap_slope_with_pressure_meV_per_GPa": 16.8, "gap_slope_with_log_volume_eV": -1.13, "least_direct_gap_slope_with_log_volume_eV": -2.53, "hydrostatic_bulk_modulus_GPa": 67.1}, "ground_state": {"method": "r²SCAN", "program": "dft", "energy_above_hull_meV_per_atom": 0, "band_gap_eV": 0.43, "band_gap_with_spin_orbit_eV": 0.42, "magnetic_order": "none"}, "notes_on_the_results": {"notes": ["With 2% less and more volume (steps of 0.02 in ln V), and the shape and atoms relaxed, the pressure changes by +1.44 and −1.25 GPa, which is a bulk modulus of 67.1 GPa. Each 1% of volume changes a by 0.11% and c by 0.79%.", "The r²SCAN gap changes by +24 meV when squeezed and by −21 meV when stretched, so dE/d ln V is −1.13 eV and dE/dP is 16.8 meV per GPa.", "The least direct gap changes by +53 meV when squeezed and by −48 meV when stretched, so its dE/d ln V is −2.53 eV and its dE/dP is 37.7 meV per GPa.", "The remaining notes are on the crystal's structure and ground state.", "The crystal's relaxation moved far from the starting structure."]}, "run_times": {"this_property": ["r²SCAN relaxation in a fixed cell, 7 runs (13 atoms, 6×6×6 k-mesh): from 9 s (1 step) to 20 s (5 steps) on 16 vCPUs (AMD EPYC), summing to 96 s.", "r²SCAN single point with band energies, 3 runs (13 atoms, 5×5×5 k-mesh, bands at 48 k-points): 16 s each on 4 vCPUs (AMD EPYC), summing to 48 s.", "Together these used 29 vCPU-minutes."]}}